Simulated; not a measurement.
{"formula": "ScRhCuZn", "space_group": "I-4m2", "property": "relaxed structure and formation energy", "method": {"name": "r²SCAN", "program": "dft", "known_error": "On alloys and other crystals with few anions or none in our tests, it missed measured formation enthalpies by 0.05 eV per atom and volumes by 1.5% on average. Its competing phases and elements may have used any of our builds. Put on one zero, their energies agreed within 0.13 meV per atom in nine of ten, but about one magnetic run in fifty ended in another state."}, "notes": ["DFT took every step of the relaxation. No distortion of lower symmetry was looked for, except any that an order of spins or orbitals brings, so the crystal may be unstable against one.", "The hull is built from a list of measured and predicted phases of these elements, in the same method. Most of those were relaxed by a learned potential and then loosely by DFT, which in a few left the potential's cell as it was.", "In our tests the cohesive energies of 22 transition metals missed by 0.4 eV per atom on average, and a compound carries its elements' errors in proportion.", "The states at the Fermi level are averaged over about 0.1 eV.", "The formation energy is relative to hcp Sc (ferromagnetic in r²SCAN, unlike the real metal; the moments lower that metal by about 40 meV per Sc atom), fcc Rh, fcc Cu and hcp Zn.", "Our list of phases has no other structure of this formula, so none was compared."], "caution": "Some of these results are doubtful; see the notes after them.", "structure": {"cell": {"a": 4.006, "c": 7.294}, "sites": [["Sc", "2a", 0, 0, 0], ["Rh", "2c", 0, 0.5, 0.25], ["Cu", "2d", 0, 0.5, 0.75], ["Zn", "2b", 0, 0, 0.5]], "relaxed_in": "r²SCAN", "before_relaxation": {"source": "a calculated one from the Alexandria database", "space_group": "I-4m2", "cell": {"a": 4.103, "c": 7.202}, "sites": [["Sc", "2a", 0, 0, 0], ["Rh", "2c", 0, 0.5, 0.25], ["Cu", "2d", 0, 0.5, 0.75], ["Zn", "2b", 0, 0, 0.5]]}}, "values": {"formation_energy_eV_per_atom": -0.509, "energy_above_hull_meV_per_atom": 98, "cohesive_energy_eV_per_atom": 4.22, "band_gap_eV": 0.0, "states_at_fermi_level_per_eV_per_atom": 0.4, "unenhanced_sommerfeld_coefficient_mJ_per_K2_per_mol_of_atoms": 0.95, "density_g_per_cm3": 7.85, "volume_Å3_per_atom": 14.63, "magnetic_order": "none", "dimensions_of_bonding": 3, "is_polar": false, "nearest_neighbours_Å": {"Rh–Zn": 2.71, "Sc–Cu": 2.71, "Sc–Rh": 2.71}, "neighbours": {"Sc": "4 Rh at 2.71 Å, 4 Cu at 2.71 Å and 4 Zn at 2.83 Å [cuboctahedron]", "Rh": "4 Sc at 2.71 Å, 4 Zn at 2.71 Å and 4 Cu at 2.83 Å [cuboctahedron]", "Cu": "4 Sc at 2.71 Å, 4 Zn at 2.71 Å and 4 Rh at 2.83 Å [cuboctahedron]", "Zn": "4 Rh at 2.71 Å, 4 Cu at 2.71 Å and 4 Sc at 2.83 Å [cuboctahedron]"}, "lowest_mixture_of_other_formulas": [{"formula": "ScRh", "space_group": "Pm-3m", "share_of_atoms": 0.417, "formation_energy_eV_per_atom": -1.075, "structure_is_from": "the Materials Project"}, {"formula": "Cu3Zn", "space_group": "Pm-3m", "share_of_atoms": 0.333, "formation_energy_eV_per_atom": -0.076, "structure_is_by_analogy": true}, {"formula": "ScRhZn4", "space_group": "F-43m", "share_of_atoms": 0.25, "formation_energy_eV_per_atom": -0.537, "structure_is_from": "Alexandria"}], "energy_above_that_mixture_meV_per_atom": 98}, "notes_on_the_results": {"notes": ["Started from a learned potential's guess instead, DFT relaxes the crystal into another form, which isn't clearly lower.", "No lower state came from starting with parallel or opposed spins."]}, "run_times": {"relaxation_and_ground_state": ["The learned potential PET-MAD, first guess at the structure, which DFT may not use (4 atoms): 14 s on 4 vCPUs (AMD EPYC).", "r²SCAN single point, 16 runs: from 8 s (4 atoms, 144 k-points, spin-polarised) to 45 s (8 atoms, 300 k-points, spin-polarised, light settings) on 4 vCPUs (Intel Xeon), summing to 4.5 min.", "r²SCAN relaxation, 3 runs (4 atoms): from 10 s (245 k-points, 7 steps) to 19 s (576 k-points, 8 steps) on 4 vCPUs (Intel Xeon), summing to 43 s.", "r²SCAN relaxation, 2 runs (4 atoms): 11 s (3,456 k-points, 4 steps) and 22 s (15×15×15 k-mesh, 6 steps) on 16 vCPUs (Intel Xeon).", "r²SCAN single point with band energies (4 atoms, 800 k-points, bands at 301 k-points): 10 s on 4 vCPUs (AMD EPYC).", "Together these used 31 vCPU-minutes."]}}